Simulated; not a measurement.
{"material": "amorphous Fe₇₇P₁₈Cr₅", "nominal_atomic_percent": {"Cr": 5.0, "Fe": 77.0, "P": 18.0}, "how_its_cells_were_made": "The learned potential PET-OMat-S 1.0 cooled 4 melts of about 100 atoms (starting temperature 1400 to 1500 K) at 16 to 17 K/ps, with its pressure corrected to DFT's, to 45% of their starting temperature, and then to 300 K in a few ps. VASP, in r²SCAN at one k-point, with collinear spin from a ferromagnetic start, then relaxed each glass's atoms and volume at 0 K. So fast a quench leaves more disorder than a real glass has, and the composition may really crystallise or unmix.", "cell": "Number 2 of 4. One cell's values scatter about the glass's.", "atoms_in_the_cell": {"Cr": 5, "Fe": 77, "P": 18}, "structure": {"method": "A learned potential's quench, relaxed in r²SCAN by VASP.", "cubic_cell_side_angstrom": 10.636, "positions_angstrom": {"Cr": [[7.15, 7.24, 10.42], [9.16, 7.92, 8.53], [4.08, 3.82, 9.54], [6.19, 7.65, 8.19], [3.63, 9.95, 4.57]], "Fe": [[10.3, 2.06, 9.71], [4.73, 1.71, 5.62], [4.25, 3.65, 3.22], [1.88, 8.23, 3.03], [3.18, 2.24, 1.28], [0.76, 6.77, 1.32], [8.77, 5.8, 7.44], [5.67, 2.18, 8.14], [0.31, 2.59, 4.47], [4.23, 6.09, 2.42], [7.42, 1.54, 6.66], [1.77, 0.93, 5.87], [1.87, 3.02, 9.61], [2.33, 5.69, 3.92], [9.09, 1.34, 2.83], [6.73, 1.27, 4.12], [0.16, 4.83, 2.92], [3.11, 7.69, 0.76], [1.46, 0.82, 0.18], [5.74, 9.82, 2.86], [2.75, 3.64, 5.39], [7.62, 7.93, 4.06], [4.8, 4.13, 6.86], [7.75, 9.04, 1.5], [2.65, 1.6, 3.76], [5.14, 7.54, 4.59], [10.09, 10.2, 9.22], [8.31, 9.91, 7.3], [1.04, 9.29, 1.02], [9.25, 3.76, 6.26], [3.18, 2.4, 7.55], [4.82, 6.31, 10.54], [1.52, 0.71, 8.36], [8.59, 2.66, 0.75], [8.65, 5.53, 9.99], [10.03, 7.89, 6.03], [0.47, 2.53, 1.6], [7.01, 0.73, 1.38], [7.65, 9.54, 9.79], [8.07, 1.13, 9.19], [0.85, 9.48, 4.78], [3.46, 6.57, 6.33], [9.36, 0.03, 5.07], [0.01, 4.43, 8.3], [10.52, 7.01, 3.79], [6.43, 2.97, 2.36], [6.53, 9.76, 5.56], [3.58, 8.1, 8.69], [6.07, 7.45, 1.97], [8.51, 3.82, 3.35], [6.43, 5.03, 8.95], [8.7, 5.82, 4.9], [5.96, 10.29, 7.93], [0.23, 4.38, 0.11], [9.84, 1.53, 7.24], [9.6, 0.21, 0.8], [6.59, 3.6, 4.97], [6.34, 2.89, 10.44], [8.64, 6.68, 2.3], [2.26, 5.92, 9.72], [6.93, 5.06, 1.08], [1.19, 8.35, 9.46], [0.9, 0.33, 2.83], [6.4, 5.96, 6.04], [5.23, 9.12, 0.09], [0.98, 6.78, 7.55], [6.54, 5.54, 3.48], [3.75, 0.14, 7.21], [9.89, 9.07, 2.76], [2.4, 4.7, 7.62], [2.44, 4.77, 1.19], [0.53, 5.21, 5.68], [8.42, 3.43, 8.9], [3.83, 1.03, 9.59], [3.36, 10.39, 1.77], [2.11, 8.94, 6.88], [9.6, 8.19, 0.3]], "P": [[1.97, 3.54, 3.07], [4.54, 5.23, 4.78], [4.8, 4.22, 1.09], [0.02, 10.0, 6.96], [4.09, 8.4, 2.74], [4.71, 1.23, 3.07], [0.03, 6.4, 9.62], [8.68, 2.17, 4.89], [4.35, 5.91, 8.36], [9.16, 4.72, 1.42], [7.78, 7.75, 6.38], [7.12, 3.97, 7.13], [7.86, 10.1, 3.46], [1.57, 7.35, 5.29], [4.53, 8.76, 6.55], [0.99, 3.0, 6.81], [2.88, 9.72, 10.18], [5.98, 0.64, 10.0]]}}, "density": {"method": "The volume that VASP's r²SCAN gave after the learned potential's quench.", "known_error": "Against 31 measured amorphous metals it was 3% high on average, and its root-mean-square error in a change was 9%.", "g_per_cm3": 7.06}}